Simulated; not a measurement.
{"formula": "KInHfTe3", "space_group": "P2_1/m", "property": "relaxed structure and formation energy", "method": {"name": "r²SCAN+rVV10", "program": "dft", "known_error": "On layered crystals in our tests, it missed measured formation enthalpies by 0.08 eV per atom and volumes by 1.9% on average. Its competing phases and elements may have used any of our builds. Put on one zero, their energies agreed within 0.13 meV per atom in nine of ten, but about one magnetic run in fifty ended in another state."}, "notes": ["A learned potential took the relaxation's first steps, and DFT finished it. No distortion of lower symmetry was looked for, except any that an order of spins or orbitals brings, so the crystal may be unstable against one.", "The values with spin–orbit coupling rest on a further run, with no atom moved. All the others leave it out.", "The hull is built from a list of measured and predicted phases of these elements, in the same method. Most of those were relaxed by a learned potential and then loosely by DFT, which in a few left the potential's cell as it was.", "In our tests the cohesive energies of 22 transition metals missed by 0.4 eV per atom on average, and a compound carries its elements' errors in proportion.", "A label such as Te1 counts that element's sites, in the structure's order.", "The formation energy is relative to bcc K, fcc In, hcp Hf and trigonal Te.", "Our list of phases has no other structure of this formula, so none was compared."], "caution": "Some of these results are doubtful; see the notes after them.", "structure": {"cell": {"a": 8.803, "b": 4.184, "c": 10.961, "beta": 96.92}, "sites": [["K", "2e", 0.0908, 0.25, 0.176], ["In", "2e", 0.7502, 0.25, 0.4979], ["Hf", "2e", 0.4053, 0.25, 0.831], ["Te", "2e", 0.1318, 0.25, 0.6742], ["Te", "2e", 0.4646, 0.25, 0.3035], ["Te", "2e", 0.6984, 0.25, 0.0071]], "relaxed_in": "r²SCAN+rVV10", "before_relaxation": {"source": "a calculated one, made by putting other elements into a structure from the Materials Project or the Crystallography Open Database and relaxing it with the learned potential PET-OMat", "space_group": "P2_1/m", "cell": {"a": 8.832, "b": 4.235, "c": 11.446, "beta": 96.98}, "sites": [["K", "2e", 0.0879, 0.25, 0.1672], ["In", "2e", 0.7462, 0.25, 0.4851], ["Hf", "2e", 0.4048, 0.25, 0.8333], ["Te", "2e", 0.1311, 0.25, 0.6815], ["Te", "2e", 0.4617, 0.25, 0.2945], ["Te", "2e", 0.6947, 0.25, 0.0093]]}}, "values": {"formation_energy_eV_per_atom": -0.881, "energy_above_hull_meV_per_atom": 33, "cohesive_energy_eV_per_atom": 3.84, "band_gap_eV": 0.31, "gap_is_direct": false, "least_direct_gap_eV": 0.46, "density_g_per_cm3": 5.93, "volume_Å3_per_atom": 33.4, "magnetic_order": "none", "formation_energy_with_spin_orbit_eV_per_atom": -0.874, "band_gap_with_spin_orbit_eV": 0.26, "least_direct_gap_with_spin_orbit_eV": 0.41, "dimensions_of_bonding": 2, "is_polar": false, "nearest_neighbours_Å": {"Hf–Te": 2.78, "In–Te": 3.08, "K–Te": 3.42}, "neighbours": {"K": "6 Te (3 at 3.42, 2 at 3.57 and 1 at 3.72 Å)", "In": "6 Te (3 at 3.08 to 3.09 and 3 at 3.67 to 3.70 Å)", "Hf": "6 Te at 2.78 to 3.03 Å [HfTe₆ octahedron, angles 85 to 94°]", "Te1": "1 Hf at 2.78 Å, 3 In (2 at 3.08 and 1 at 3.67 Å) and 2 K at 3.42 Å", "Te2": "2 Hf at 2.88 Å, 3 In (1 at 3.09 and 2 at 3.70 Å) and 1 K at 3.42 Å", "Te3": "3 Hf (2 at 2.96 and 1 at 3.03 Å) and 3 K (2 at 3.57 and 1 at 3.72 Å)"}, "lowest_mixture_of_other_formulas": [{"formula": "HfTe2", "space_group": "P-3m1", "share_of_atoms": 0.333, "formation_energy_eV_per_atom": -0.981, "structure_is_from": "the Materials Project"}, {"formula": "K2HfTe3", "space_group": "C2/m", "share_of_atoms": 0.333, "formation_energy_eV_per_atom": -1.176, "structure_is_from": "OQMD"}, {"formula": "KInTe2", "space_group": "I4/mcm", "share_of_atoms": 0.222, "formation_energy_eV_per_atom": -0.881, "structure_is_from": "the Materials Project"}, {"formula": "In", "share_of_atoms": 0.111}], "energy_above_that_mixture_meV_per_atom": 33}, "notes_on_the_results": {"notes": ["With a gap as narrow as this crystal's, r²SCAN+rVV10 can put the wrong valley lowest, as it does in Ge.", "Through its 6 Te, In shares edges with 6 In and 3 Hf, and corners with 3 Hf. Through its 6 Te, Hf shares edges with 3 In and 4 Hf, and corners with 3 In. That count leaves out K.", "The strongest bonds, judged by their lengths, form layers, and the shortest contact between those is In–Te at 3.67 Å.", "No moments survive from a start with parallel spins.", "The band gap is indirect, from a point near k = (0, 0.08, 0.5) to Γ. The least direct gap lies at a point near k = (0.3, 0, 0.2). Here k is in the reciprocal axes of the conventional cell.", "Spin–orbit coupling changes the gap by at most a third, and on average narrows the direct gaps by under a third of the least one, so the bands are taken not to be inverted by it.", "In r²SCAN+rVV10, a gap as narrow as this crystal's is often half the real one, or less."]}, "run_times": {"relaxation_and_ground_state": ["The learned potential PET-MAD, first guess at the structure, which DFT may not use (12 atoms): 12 s on 4 vCPUs (AMD EPYC).", "r²SCAN+rVV10 single point, 4 runs (12 atoms): from 14 s (30 k-points, light settings) to 30 s (24 k-points, spin-polarised) on 4 vCPUs (Intel Xeon), summing to 86 s.", "r²SCAN+rVV10 single point (12 atoms, 128 k-points): 13 s on 16 vCPUs (Intel Xeon).", "r²SCAN+rVV10 relaxation, 2 runs (12 atoms): 13 s (100 k-points, 2 steps) and 25 s (48 k-points, 11 steps) on 16 vCPUs (Intel Xeon).", "r²SCAN+rVV10 single point with band energies, 4 runs (12 atoms, 60 k-points): from 8 s (bands at 9 k-points) to 21 s (bands at 55 k-points) on 16 vCPUs (Intel Xeon), summing to 62 s.", "r²SCAN+rVV10+SOC single point with band energies, 2 runs (12 atoms, 30 k-points): 18 s (bands at 16 k-points) and 35 s (with a search for the band edges over many further k-points) on 16 vCPUs (Intel Xeon).", "Together these used 51 vCPU-minutes."]}}